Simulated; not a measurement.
{"molecule": "Ta(OEt)3", "what": "The cross section and rate for the ionisation of triethoxotantalum by electrons, with its polarisability, in the gas", "formula": "C6H15O3Ta", "ligands": {"OEt": "ethoxo"}, "about": "Each species is calculated as one molecule in vacuum, in its lowest form found. Molecules are chosen to fill series, and some have never been made.", "series": ["The ions of M(OEt)3, in the gas", "The ions of TaX3, in the gas", "The ions of TaCl₃₋ₙ(OEt)ₙ, in the gas", "The ions of Ta(OEt)ₙ, in the gas"], "method": {"structure": "The lowest form found of the neutral, a singlet, from starts that the learned potential OrbMol-v2 proposed. It was relaxed in ωB97X-D3(BJ), in PySCF.", "cross_section": "The binary-encounter-Bethe (BEB) model of Kim and Rudd (Phys. Rev. A 50, 3954), a formula with no fitted constant, on the binding and kinetic energies of Hartree–Fock orbitals from PySCF 2.15.1. Those are in def2-TZVP. The level with the largest share (100%) of the orbital that ωB97X-D3(BJ)'s ion lacks is moved to ωB97M-V's vertical ionisation energy, as is any that lies above that, and the others keep Hartree–Fock's energies, which are often too deep. The rates depend strongly on those levels, so they're rougher than the peak. It's the total over all the ions that a collision gives, but leaves out excitation followed by autoionisation. Orbitals of like energies are listed together. Atoms beyond Ne have that basis uncontracted, and SBKJC core potentials, after Huo and Kim (Chem. Phys. Lett. 319, 576). Ionisation from those cores is left out.", "on_G₀W₀'s_levels": "The same sum, on ωB97X-D3(BJ)'s orbitals in that basis, with their binding energies from PySCF's G₀W₀ (density-fitted, by analytic continuation), and with no level moved. Each estimates a band of the photoelectron spectrum, without spin–orbit coupling, though beyond about 20 eV a real band often breaks up into satellites. Levels that DFT puts deeper than 40 eV only keep DFT's energies, and are marked so. A level's make-up is Löwdin's, in the free atoms' orbitals.", "dipole_and_polarisability": "ωB97M-V without its VV10 term, in PySCF, with all electrons in x2c-TZVPPall and diffuse functions. The polarisability is the electronic part alone, from the dipole in small static fields."}, "checks_against_measurements": ["On 1 measured peak cross section of a transition metal's compound, BEB on Hartree–Fock's levels is off by 0.30 Å² (2.0%), but that is too few to judge. BEB on G₀W₀'s levels is off by 9.7%.", "The rates, and the cross sections away from the peak, aren't checked.", "On 23 measured first photoelectron bands of transition metals' compounds (mostly closed shells), G₀W₀ is off by a mean of 0.25 eV (2.6%) and at most 0.7 eV, which passes the limit of 5% that was set beforehand. Their deeper levels aren't checked.", "On 16 measured polarisabilities (of hydrides, halides, three metallocenes and OsO4), ωB97M-V is off by a mean of 0.31 Å³ (3.6%), which passes the limit of 6% that was set beforehand, as do its trends. It had no case like this one, so this counts as unchecked."], "vertical_ionisation_energy_eV": {"ωB97M-V": 5.76, "PBE0-D3(BJ)": 5.55, "r²SCAN-D4": 5.44, "B2GP-PLYP-D3(BJ)": 5.61}, "Hartree–Fock_orbitals_[binding_eV,kinetic_eV,electrons]": [[6.3, 27.1, 2, "moved to the ionisation energy"], [11.9, 47.8, 2], [11.9, 54.6, 2], [12.3, 43.7, 4], [12.5, 49.3, 4], [14.4, 32.6, 6], [14.5, 35.6, 4], [14.6, 30.0, 2], [15.8, 44.6, 2], [16.3, 42.6, 4], [17.4, 45.9, 2], [17.6, 30.1, 6], [17.9, 43.8, 4], [22.8, 40.9, 6], [27.3, 40.6, 6], [35.9, 71.1, 6], [48.6, 46.6, 2], [49.9, 46.1, 4], [88.1, 35.9, 2], [306.2, 436.0, 12], [559.1, 794.3, 6]], "BEB_cross_section_Å²": {"8 eV": 1.23, "10 eV": 2.14, "12 eV": 2.86, "15 eV": 4.85, "20 eV": 9.77, "30 eV": 17.5, "50 eV": 24.1, "70 eV": 25.7, "100 eV": 25.3, "200 eV": 20.4, "500 eV": 12.2, "1000 eV": 7.42}, "its_peak": {"eV": 77, "Å²": 25.8}, "BEB_rate_coefficient_for_Maxwellian_electrons_m³_per_s": {"kT = 2 eV": {"value": 2.7e-15, "with_the_methods'_highest_and_lowest_ionisation_energies": [2.7e-15, 3.4e-15]}, "kT = 3 eV": {"value": 1.1e-14, "with_the_methods'_highest_and_lowest_ionisation_energies": [1.1e-14, 1.3e-14]}, "kT = 5 eV": {"value": 4.5e-14, "with_the_methods'_highest_and_lowest_ionisation_energies": [4.5e-14, 4.9e-14]}, "kT = 10 eV": {"value": 1.9e-13, "with_the_methods'_highest_and_lowest_ionisation_energies": [1.9e-13, 2e-13]}}, "on_G₀W₀'s_levels": {"G₀W₀_levels_[binding_eV,kinetic_eV,electrons,make-up]": [[5.5, 26.2, 2, "59% Ta 5d, 40% Ta 6s"], [10.5, 59.1, 2, "71% O 2p"], [10.6, 51.3, 2, "64% O 2p, 21% H 1s"], [11.1, 46.5, 4, "46% O 2p, 24% H 1s"], [11.2, 52.3, 4, "55% O 2p, 25% C 2p"], [13.5, 34.3, 8, "46% C 2p, 33% H 1s"], [13.8, 31.3, 4, "52% C 2p, 37% H 1s"], [14.5, 42.2, 4, "55% C 2p, 29% O 2p"], [14.8, 40.9, 2, "48% C 2p, 32% O 2p"], [16.0, 45.9, 4, "40% O 2p, 34% C 2p"], [16.2, 29.3, 6, "56% C 2p, 23% H 1s"], [16.5, 43.9, 2, "40% O 2p, 34% C 2p"], [20.4, 42.5, 6, "31% C 2s, 29% H 1s"], [24.0, 42.2, 6, "50% C 2s, 25% H 1s"], [30.3, 71.1, 6, "63% O 2s"], [43.9, 46.9, 2, "100% Ta 5p", "DFT's"], [45.1, 46.0, 4, "94% Ta 5p", "DFT's"], [79.0, 36.5, 2, "97% Ta 5s", "DFT's"], [280.2, 435.5, 12, "99% C 1s", "DFT's"], [523.0, 793.8, 6, "100% O 1s", "DFT's"]], "BEB_cross_section_Å²": {"8 eV": 1.52, "10 eV": 2.51, "12 eV": 3.75, "15 eV": 6.55, "20 eV": 12.6, "30 eV": 21.3, "50 eV": 28.3, "70 eV": 29.7, "100 eV": 28.9, "200 eV": 23.0, "500 eV": 13.6, "1000 eV": 8.27}, "its_peak": {"eV": 73, "Å²": 29.8}, "BEB_rate_coefficient_for_Maxwellian_electrons_m³_per_s": {"kT = 2 eV": 3.5e-15, "kT = 3 eV": 1.4e-14, "kT = 5 eV": 5.7e-14, "kT = 10 eV": 2.3e-13}, "agreement": "Its first level, at 5.52 eV, is 4% below ωB97M-V's vertical ionisation energy without its spin–orbit shift. Its peak is 15% above that on Hartree–Fock's levels, and its rate at kT = 3 eV is 29% above theirs."}, "in_ωB97M-V": {"dipole_moment_D": 0.72, "mean_polarisability_Å³": 22.5}, "atoms_in_ωB97X-D3(BJ)_Å": "Ta 0.000 0.000 0.000; C -0.077 2.509 -2.992; C -0.381 2.830 -1.538; O -0.256 1.685 -0.731; H -0.177 3.411 -3.616; H 0.951 2.126 -3.095; H -0.772 1.744 -3.371; H 0.311 3.600 -1.155; H -1.407 3.219 -1.430; C 0.931 -1.763 -3.436; C 0.878 -2.373 -2.046; O 0.509 -1.413 -1.088; H 1.667 -0.944 -3.470; H -0.053 -1.357 -3.717; H 1.221 -2.522 -4.180; H 1.861 -2.786 -1.762; H 0.147 -3.198 -2.010; C -0.816 1.127 3.700; C -0.487 -0.272 3.206; O -0.252 -0.280 1.820; H 0.017 1.816 3.491; H -1.718 1.511 3.200; H -0.996 1.118 4.787; H -1.317 -0.966 3.420; H 0.413 -0.662 3.711", "run_times": ["ωB97X-D3(BJ) relaxations of a neutral species, with its vibrations, and its single points in four functionals and with spin–orbit coupling, and its ions at that structure, its Hartree–Fock orbitals and its dipole in small fields, in PySCF (25 atoms): 2,352 s on 16 vCPUs (Intel Xeon).", "ωB97X-D3(BJ) single points of a neutral and its cation, with the neutral's Hartree–Fock orbitals and G0W0 levels, in PySCF (25 atoms): 253 s on 16 vCPUs (AMD EPYC)."]}